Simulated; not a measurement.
{"formula": "RbTmS2", "space_group": "R-3m", "property": "shifts of the vibrations at Γ with pressure", "method": {"name": "harmonic modes at Γ, from force constants by displacements in r²SCAN+rVV10, in cells with 2% less and more volume, with the shape and atoms relaxed", "program": "Our DFT code, with our own scripts for the modes and their slopes", "known_error": "In our tests on 14 insulators without moments, half of 62 measured slopes, all under 10 cm⁻¹ per GPa, were met within 0.4, and nine in ten within 1.1."}, "notes": ["A Grüneisen parameter is −d ln ν/d ln V, and a slope is that times the frequency over the bulk modulus, both at zero pressure and 0 K.", "In our tests, two codes' Grüneisen parameters differed by up to 0.15 for lines above 170 cm⁻¹, and mostly by up to 0.4 for those from 90 to 150, and none under 90 was compared. For a line near 90 cm⁻¹ that pressure softens fast, they were −5.9 and −4.4.", "Polar modes are taken at their transverse frequencies.", "Our tests of these vibrations against measurement had no crystal with a partly filled 4f shell in the core.", "The remaining notes are on the crystal's structure and ground state.", "Tm is calculated as trivalent, with its 4f electrons held in the core, so their moment and levels are left out. Its PAW file is pslibrary's, regenerated with an added f projector that was set by agreement with VASP.", "Tm's empty 4f level may really lie below the conduction band, and narrow the gap.", "The gap in r²SCAN+rVV10 is usually too narrow, unless a real 4f level lies inside it."], "structure": {"cell": {"a": 3.978, "c": 22.794}, "sites": [["Rb", "3a", 0, 0, 0], ["Tm", "3b", 0, 0, 0.5], ["S", "6c", 0, 0, 0.2304]], "relaxed_in": "r²SCAN+rVV10", "starting_structure": "a measured one from the Crystallography Open Database"}, "values": {"highest_mode_slope_cm-1_per_GPa": 5.6, "highest_mode_gruneisen_parameter": 1.01, "least_gruneisen_parameter_of_modes_from_50_cm-1": 1.01, "modes": [{"frequency_cm-1": 75, "symmetry": "Eu", "allowed_in": "infrared", "gruneisen_parameter": 2.3, "slope_cm-1_per_GPa": 3.4, "kinetic_energy_and_motion": "Rb 71%, Tm 28%"}, {"frequency_cm-1": 128, "symmetry": "A2u", "allowed_in": "infrared", "gruneisen_parameter": 2.5, "slope_cm-1_per_GPa": 6.2, "kinetic_energy_and_motion": "Rb 73%, Tm 20%"}, {"frequency_cm-1": 182, "symmetry": "Eu", "allowed_in": "infrared", "gruneisen_parameter": 1.76, "slope_cm-1_per_GPa": 6.2, "kinetic_energy_and_motion": "S 79%, Tm 19%; stretches Tm–S"}, {"frequency_cm-1": 221, "symmetry": "Eg", "allowed_in": "Raman", "gruneisen_parameter": 1.14, "slope_cm-1_per_GPa": 4.9, "kinetic_energy_and_motion": "S 100%; stretches Tm–S"}, {"frequency_cm-1": 247, "symmetry": "A2u", "allowed_in": "infrared", "gruneisen_parameter": 1.15, "slope_cm-1_per_GPa": 5.5, "kinetic_energy_and_motion": "S 73%, Tm 27%; stretches Tm–S"}, {"frequency_cm-1": 287, "symmetry": "A1g", "allowed_in": "Raman", "gruneisen_parameter": 1.01, "slope_cm-1_per_GPa": 5.6, "kinetic_energy_and_motion": "S 100%"}], "bulk_modulus_GPa": 51, "percent_change_of_axes_for_1_percent_of_volume": {"a": 0.33, "c": 0.34}}, "ground_state": {"method": "r²SCAN+rVV10", "program": "our DFT code", "energy_above_hull_meV_per_atom": 0, "magnetic_order_without_4f_moments": "none"}, "notes_on_the_results": {"notes": ["A separate calculation of its harmonic spectrum, by frozen waves, found no imaginary mode at its own wavevectors."]}, "run_times": {"this_property": ["Our DFT code, r²SCAN+rVV10 relaxation in a fixed cell, 5 runs (4 atoms, 400 k-points): from 12 s (1 step) to 14 s (3 steps) on 4 vCPUs (AMD EPYC), summing to 65 s.", "Our DFT code, r²SCAN+rVV10 finite-difference Γ-point phonons with their ground state, 3 runs (4 atoms, 100 k-points): 4.2 to 4.4 min each on 4 vCPUs (Intel Xeon), summing to 13 min.", "Together these used 57 vCPU-minutes."]}}